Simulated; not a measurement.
{"formula": "Cs2RbTbCl6", "space_group": "P2_1/c", "property": "band gap", "method": {"name": "HSE06, without phonons or spin–orbit coupling", "program": "our DFT code"}, "notes": ["Real 4f levels can lie within the gap, and absorb light below it.", "Coordinates of k are in the reciprocal axes of the conventional cell.", "The remaining notes are on the crystal's structure and ground state.", "Tb is calculated as trivalent, with its 4f electrons held in the core, so their moment and levels are left out. Its PAW file is pslibrary's, regenerated with an added f projector that was set by agreement with VASP."], "structure": {"cell": {"a": 7.675, "b": 8.198, "c": 13.578, "beta": 123.94}, "sites": [["Cs", "4e", 0.229, 0.0658, 0.7511], ["Rb", "2a", 0, 0, 0], ["Tb", "2d", 0.5, 0, 0.5], ["Cl", "4e", 0.1772, 0.1731, 0.4628], ["Cl", "4e", 0.2865, 0.7253, 0.4573], ["Cl", "4e", 0.3514, 0.0213, 0.272]], "relaxed_in": "r²SCAN+rVV10", "starting_structure": "a calculated one from the Alexandria database"}, "values": {"band_gap_eV": 6.79, "gap_type": "indirect", "valence_top_at": "zone-boundary point k = (0, 0.5, 0.5)", "conduction_bottom_at": "Γ", "least_direct_gap_eV": 6.86, "least_direct_gap_at": "Γ"}, "ground_state": {"method": "r²SCAN+rVV10", "program": "our DFT code", "energy_above_hull_meV_per_atom": 15, "band_gap_eV": 5.9, "magnetic_order_without_4f_moments": "none"}, "notes_on_the_results": {"on_the_method": {"known_error": "In our tests on 19 halides to which it gave over 6 eV, HSE06 was 2 eV narrower than the measured gap on average."}}, "run_times": {"this_property": ["Our DFT code, HSE06 single point with band energies (20 atoms, 8 k-points, bands at 4 k-points): 3.0 min on 32 vCPUs (Intel Xeon)."]}}